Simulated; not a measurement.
{"formula": "La3Ti2O4N3", "space_group": "I-4m2", "property": "relaxed structure and formation energy", "method": {"name": "r²SCAN", "program": "dft", "known_error": "On oxides and halides in our tests, it missed measured formation enthalpies by 0.07 eV per atom and volumes by 1% on average. Its competing phases and elements may have used any of our builds. Put on one zero, their energies agreed within 0.13 meV per atom in nine of ten, but about one magnetic run in fifty ended in another state."}, "notes": ["A learned potential took the relaxation's first steps, and DFT finished it. No distortion of lower symmetry was looked for, except any that an order of spins or orbitals brings, so the crystal may be unstable against one.", "The hull is built from a list of measured and predicted phases of these elements, in the same method. Most of those were relaxed by a learned potential and then loosely by DFT, which in a few left the potential's cell as it was.", "In our tests the cohesive energies of 22 transition metals missed by 0.4 eV per atom on average, and a compound carries its elements' errors in proportion.", "A label such as La1 counts that element's sites, in the structure's order.", "The relaxed crystal is itself among the listed phases, one from the Materials Project.", "The gap in r²SCAN is typically 20 to 30% too narrow, by our tests."], "values": {"formation_energy_eV_per_atom": -2.772, "energy_above_hull_meV_per_atom": 30, "cohesive_energy_eV_per_atom": 6.68, "band_gap_eV": 1.39, "gap_is_direct": true, "least_direct_gap_eV": 1.39, "density_g_per_cm3": 6.42, "volume_Å3_per_atom": 13.32, "magnetic_order": "none", "dimensions_of_bonding": 3, "is_polar": false, "nearest_neighbours_Å": {"Ti–N": 1.92, "Ti–O": 1.98, "La–O": 2.36, "La–N": 2.6}, "neighbours": {"La1": "8 N (4 at 2.78 and 4 at 2.85 Å) and 4 O at 2.92 Å [LaN₈O₄ cuboctahedron]", "La2": "7 O (1 at 2.36, 2 at 2.54 and 4 at 2.82 Å) and 2 N at 2.60 Å", "Ti": "3 N (1 at 1.92 and 2 at 1.97 Å) and 3 O (2 at 1.98 and 1 at 2.31 Å) [TiN₃O₃ octahedron, uneven bonds, angles 83 to 97°]", "O1": "1 Ti at 2.31 Å and 5 La (1 at 2.36 and 4 at 2.82 Å)", "O2": "2 Ti at 1.98 Å (166° apart) and 4 La (2 at 2.54 and 2 at 2.92 Å)", "N1 and N2": "2 Ti at 1.92 to 1.97 Å (172 to 180° apart) and 4 La at 2.60 to 2.85 Å"}, "shortest_distances_of_other_pairs_Å": {"La–Ti": 3.34, "La–La": 3.77, "Ti–Ti": 3.84}, "lowest_mixture_of_other_formulas": [{"formula": "La2O3", "space_group": "P-3m1", "share_of_atoms": 0.556, "formation_energy_eV_per_atom": -3.683, "structure_is_from": "the Materials Project"}, {"formula": "Ti8N9", "space_group": "P-1", "share_of_atoms": 0.315, "formation_energy_eV_per_atom": -1.872, "structure_is_from": "our own calculations"}, {"formula": "La3Ti2N6", "space_group": "I4/mmm", "share_of_atoms": 0.102, "formation_energy_eV_per_atom": -1.632, "structure_is_from": "Alexandria"}, {"formula": "N2", "space_group": "Pa-3", "share_of_atoms": 0.028, "formation_energy_eV_per_atom": -0.016, "structure_is_from": "the Materials Project"}], "energy_above_that_mixture_meV_per_atom": 30}, "structure": {"cell": {"a": 3.929, "c": 20.71}, "sites": [["La", "2a", 0, 0, 0], ["La", "4e", 0, 0, 0.182], ["Ti", "4e", 0, 0, 0.4072], ["O", "4e", 0, 0, 0.2958], ["O", "4f", 0, 0.5, 0.1043], ["N", "2b", 0, 0, 0.5], ["N", "4f", 0, 0.5, 0.5995]], "relaxed_in": "r²SCAN", "before_relaxation": {"source": "a calculated one from the Materials Project", "space_group": "I-4m2", "cell": {"a": 3.955, "c": 20.764}, "sites": [["La", "2a", 0, 0, 0], ["La", "4e", 0, 0, 0.1821], ["Ti", "4e", 0, 0, 0.4068], ["O", "4e", 0, 0, 0.2949], ["O", "4f", 0, 0.5, 0.1048], ["N", "2b", 0, 0, 0.5], ["N", "4f", 0, 0.5, 0.6]]}}, "notes_on_the_results": {"notes": ["Through its 4 O and 8 N, La1 shares faces with 6 La and 8 Ti, and corners with 12 La. Through its 7 O and 2 N, La2 shares faces with 5 La and 4 Ti, edges with 4 La, and corners with 8 La and 1 Ti. Through its 3 O and 3 N, Ti shares faces with 8 La, and corners with 1 La and 5 Ti (Ti–N/O–Ti 166 to 180°).", "The formation energy is relative to double hcp La, ω-Ti (lower in r²SCAN than its usual form), O₂ molecules and N₂ molecules.", "Another structure of this formula, one from the Materials Project in space group Immm, lies 3 meV per atom above the crystal, which counts as a tie, and has nearly the same volume.", "No moments survive from a start with parallel spins.", "The band gap is direct, at Γ."]}, "run_times": {"relaxation_and_ground_state": ["r²SCAN single point, 2 runs (12 atoms): 12 s (64 k-points, spin-polarised) and 19 s (256 k-points) on 4 vCPUs (AMD EPYC).", "r²SCAN relaxation (12 atoms, 64 k-points, 6 steps): 15 s on 4 vCPUs (AMD EPYC).", "r²SCAN single point with band energies, 2 runs (12 atoms, 64 k-points): 8 s (bands at 6 k-points) and 16 s (bands at 56 k-points) on 4 vCPUs (AMD EPYC).", "Together these used 4.7 vCPU-minutes."]}}